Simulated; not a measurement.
{"formula": "Na2Ti2As2O", "space_group": "I4/mmm", "property": "sound speeds, the Debye temperature, and rough estimates of the thermal conductivity", "method": {"name": "Christoffel's equation for sound, starting from the crystal as relaxed in revPBE", "program": "dft", "run_in": "revPBE", "by_quantity": ["Debye temperature, longitudinal speed of sound, transverse speed of sound: revPBE, from the elastic constants"], "in_general": "The elastic constants, from strained cells in the ground state's own method, give the speeds and the Debye temperature. Cahill's model gives the conductivity of a glass, and Slack's formula a rough one for the crystal, with no scattering calculated and the anharmonicity guessed from Poisson's ratio. In our test on 51 measured crystals, with r²SCAN's elastic constants, Slack's was typically off by a factor of 2.6, either way. The ground state's own program gives the stresses. Our own scripts fit the elastic constants to them, and apply the published formulas.", "caveats": ["The ground state's runs didn't search the filling of the open d or f shell, so a state of lower energy, perhaps with a gap, may have been missed."]}, "structure": {"cell": {"a": 4.105, "c": 15.592}, "sites": [["Na", "4e", 0, 0, 0.1813], ["Ti", "4c", 0, 0.5, 0], ["As", "4e", 0, 0, 0.3834], ["O", "2a", 0, 0, 0]], "relaxed_in": "revPBE", "starting_structure": "a calculated one from the Materials Project"}, "values": {"longitudinal_sound_speed_of_a_polycrystal_in_km/s": 5.21, "shear_sound_speed_of_a_polycrystal_in_km/s": 3.06, "Debye_mean_of_the_sound_speeds_in_km/s": 3.3, "highest_sound_speed_in_any_direction_in_km/s": 6.54, "lowest_sound_speed_in_any_direction_in_km/s": 2.56, "acoustic_impedance_of_a_polycrystal_in_MRayl": 20.3, "Debye_temperature_from_the_elastic_constants_in_K": 370, "least_lattice_thermal_conductivity_at_300_K_by_Cahill's_model_in_W/(m_K)": 0.81, "lattice_thermal_conductivity_at_300_K_by_Slack's_formula_in_W/(m_K)": 8.4}, "notes_on_the_results": {"notes": ["Sound, from the elastic constants by the DFT code's revPBE: in a polycrystal 5.21 km/s lengthwise and 3.06 in shear, from a bulk modulus of 56.9 GPa, a shear modulus of 36.5 GPa and a density of 3.89 g/cm³. Its acoustic impedance is 20.3 MRayl.", "The three waves' speeds in km/s are 6.07, 4.01 and 2.56 along a; 4.19, 2.56 and 2.56 along c. Over all directions they range from 2.56 to 6.54.", "Debye temperature: 370 K, from a mean speed of 3.30 km/s, which is over the single crystal's directions and weights the slowest waves most.", "Cahill's model gives 0.81 W/(m K) at 300 K for the conductivity that its lattice would have as a glass, which is roughly the least that it could have.", "Slack's formula gives 8.4 W/(m K) at 300 K, for 7 atoms in the primitive cell and a Grüneisen parameter of 1.44, which is only guessed from Poisson's ratio, 0.24. No scattering of phonons was calculated."]}, "run_times": {"this_calculation": ["revPBE relaxation in a fixed cell for the elastic constants, 9 runs (28 atoms, 6×6×6 k-mesh, spin-polarised): from 1.8 min (4 steps) to 10 min (6 steps) on 16 vCPUs, summing to 44 min."]}}